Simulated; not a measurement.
{"material": "amorphous Zr₆₉Mg₃₁ oxynitride with 23% N", "family": "amorphous high-κ oxides", "design": {"base": "Zr", "second": "Mg", "second_percent": 31, "third": null, "third_percent": 0, "fourth": null, "fourth_percent": 0, "nitrogen": 23}, "nominal_atomic_percent": {"Mg": 12.32, "N": 13.86, "O": 46.39, "Zr": 27.43}, "method": "The learned potential PET-MAD-S 1.6 cooled 6 melts of about 101 atoms (starting temperature 3500 to 4300 K) at 77 to 290 K/ps, with its pressure corrected to DFT's, to 45% of their starting temperature, and then to 300 K in a few ps. r²SCAN+rVV10 then relaxed each glass's atoms and volume at 0 K. Springs kept the hot anions from pairing. So fast a quench leaves more disorder than a real glass has, and the composition may really crystallise or unmix. VASP then calculated the cells in r²SCAN+rVV10 at one k-point, without spin. A cell counts as relaxed if no force is over 0.15 eV/Å. A learned potential proposes how the ions follow a strain or a field, and directions in which it slides are pinned. That can leave one cell's modulus a fifth too high. The moduli are Voigt's averages, an upper bound. Neighbours are counted within 1.32 times the cation's usual distance to its three nearest anions, and their means are over the cations. The mean bond length averages each kind of bond's median. The formation energy is from the elements' crystals and molecules, whose runs had their own cutoff and k-meshes, with no correction. The electrons' responses are plain r²SCAN's. The spectrum is of independent electrons on a finer mesh, with the empty bands raised by HSE06's shift. Tauc's line is fitted where α is 30,000 to 200,000 per cm, and no gap is given where it ends well below the cells' lowest transitions. The index is at 633 nm, from ε∞ in a finite field, with that spectrum's dispersion.", "check_against_measurements": {"summary": "Against measurements on dense films and bulk glasses of oxides and oxynitrides, this method's mean error, and its root-mean-square error in a change, were: density 1% low and 5% (45 cases); Young's modulus 18% low and 21% (29 cases); index 1% high and 3% (34 cases); dielectric constant κ 3% low and 37% (76 cases); Tauc gap 13% low and 23% (31 cases, and 1 with no value). Over amorphous materials of all sorts, they were 1% high and 2% for 50 bond lengths, and 1% high and 13% for 53 coordination numbers. No formation energy or thermal conductivity was compared.", "properties": {"density": {"bar": "met", "least_change_taken_as_resolved": "12%"}, "Young's modulus": {"bar": "missed, with an error in a change of 21% (23% among films), against a bar of 11% and 64% for predicting no change", "least_change_taken_as_resolved": "26%"}, "refractive index": {"bar": "missed, with an error in a change of 4.1% among films, against a bar of 3.5% and 19% for predicting no change", "least_change_taken_as_resolved": "7%"}, "dielectric constant κ": {"bar": "missed, with an error in a change of 37% (45% among films), against a bar of 15% and 90% for predicting no change", "least_change_taken_as_resolved": "57%"}, "Tauc gap": {"bar": "missed, with an error in a change of 23%, against a bar of 9% and 39% for predicting no change", "least_change_taken_as_resolved": "26%"}, "mean bond length": {"bar": "missed, with an error in a change of 2.7% among films, against a bar of 2% and 22% for predicting no change", "least_change_taken_as_resolved": "4%"}, "mean coordination number": {"bar": "missed, with an error in a change of 13% (15% among films), against a bar of 10% and 69% for predicting no change", "least_change_taken_as_resolved": "17%"}}}, "known_limit": "In the comparison with measurements, five of nine films with much La or Zr had a calculated κ of 1.6 to 1.8 times the measured one, though two of LaLuO₃ had a third too little. So a rise in κ that comes from adding either may not be real.", "density_g_per_cm3": {"mean": 4.954, "standard_error": 0.038, "cells": 6}, "youngs_modulus_gpa": {"mean": 140.979, "standard_error": 6.599, "cells": 6}, "refractive_index": {"mean": 2.247, "standard_error": 0.014, "cells": 4}, "static_dielectric_constant": {"mean": 22.251, "standard_error": 1.498, "cells": 4}, "tauc_gap_ev": {"mean": 3.706, "standard_error": 0.156, "cells": 4}, "mean_coordination": {"mean": 5.705, "standard_error": 0.034, "cells": 6}, "mean_bond_length_angstrom": {"mean": 2.117, "standard_error": 0.002, "cells": 6}, "formation_energy_ev_per_atom": {"mean": -2.985, "standard_error": 0.009, "cells": 6}, "reuss_lower_bound_on_youngs_modulus_gpa": 123.854, "neighbours": {"Mg": {"N": {"number": 0.813, "median_distance_angstrom": 2.118}, "O": {"number": 4.147, "median_distance_angstrom": 2.037}}, "N": {"Mg": {"number": 0.726, "median_distance_angstrom": 2.118}, "Zr": {"number": 3.345, "median_distance_angstrom": 2.14}}, "O": {"Mg": {"number": 1.107, "median_distance_angstrom": 2.037}, "Zr": {"number": 2.569, "median_distance_angstrom": 2.142}}, "Zr": {"N": {"number": 1.693, "median_distance_angstrom": 2.14}, "O": {"number": 4.349, "median_distance_angstrom": 2.142}}}, "spectrum": {"note": "Near and below the gap it includes the defect states that so fast a quench leaves.", "photon_energy_ev": [2.7, 3.2, 3.7, 4.2, 4.7, 5.2, 5.7, 6.2, 6.7], "epsilon_2": [0.0, 0.0, 0.04, 0.474, 1.576, 2.816, 3.658, 4.496, 5.182]}, "notes_on_the_results": {"remarks": ["2 of the 6 melts showed Bragg peaks at first, and ended amorphous only when cooled again, faster.", "HSE06's highest filled and lowest empty levels at Γ, which may be a defect's, lie 3.66, 3.86, 3.47, 4.09 eV apart in the cells. It puts the six levels on each side of the gap 0.89 eV further apart, on average, than r²SCAN does.", "Tauc's line is fitted to the cells' mean r²SCAN spectrum of independent electrons, raised by that much, where α is 30,000 to 200,000 cm⁻¹. α first reaches 10,000 cm⁻¹ at 3.90 eV and 100,000 cm⁻¹ at 4.60 eV.", "The cells' own indices are 2.286, 2.223, 2.234, 2.245, and those cells' mean density is 4.919 g/cm³."]}, "run_times": ["melt and quench on the learned potential PET-MAD-S 1.6 (with VASP's single points, to correct its pressure), 6 runs (100 to 103 atoms): 3,252 to 9,842 s each on 4 vCPUs (AMD EPYC, Intel Xeon).", "r²SCAN+rVV10 relaxation in VASP, 6 runs (100 to 103 atoms): 458 to 1,100 s each on 16 vCPUs (AMD EPYC, Intel Xeon).", "r²SCAN response to a field in VASP, 4 runs (100 to 103 atoms): 1,815 to 2,516 s each on 16 vCPUs (AMD EPYC).", "r²SCAN+rVV10 force constants in VASP, 4 runs (100 to 103 atoms): 573 to 975 s each on 16 vCPUs (AMD EPYC, Intel Xeon).", "r²SCAN+rVV10 elastic constants in VASP, 6 runs (100 to 103 atoms): 645 to 1,206 s each on 16 vCPUs (AMD EPYC).", "HSE06 levels in VASP, 4 runs (100 to 103 atoms): 230 to 279 s each on 16 vCPUs (AMD EPYC, Intel Xeon).", "r²SCAN optical spectrum in VASP, 4 runs (100 to 103 atoms): 525 to 1,053 s each on 16 vCPUs (AMD EPYC, Intel Xeon)."]}